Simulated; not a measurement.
{"formula": "MgPtSbO6", "space_group": "P-31c", "property": "magnetic ordering temperature, exchange couplings and magnons", "method": {"name": "r²SCAN linear response, with a classical Monte Carlo", "program": "The DFT code and UppASD 6.0.2"}, "notes": ["These values belong to the calculated collinear order, which may well not be the real one, and another order would have others.", "The spins are turned slightly, with all the electrons free to relax, and the energy is mapped on E = −Σ J e·e over pairs of unit vectors, so a positive J favours parallel spins.", "The Curie–Weiss temperature is much rougher than an ordering temperature, and can have the wrong sign where couplings compete.", "A coupling's neighbours are the number of such pairs that an atom of its first site has, on average.", "The values leave out spin–orbit coupling.", "The remaining notes are on the crystal's structure and ground state.", "Without a U, r²SCAN can turn an insulating oxide or halide with moments into a metal.", "r²SCAN can give a metal moments that are too large, or that the real one lacks, and can choose the wrong order."], "caution": "Some of these results are doubtful; see the notes after them.", "values": {"curie_temperature_K": 129, "mean_field_temperature_K": 185, "curie_weiss_temperature_K": 185, "model_keeps_the_order": true, "magnon_bandwidth_meV": 142, "spin_wave_stiffness_meV_Å2": 252, "exchange_stiffness_pJ_per_m": 0.97, "mean_spins_with_what_they_induce_μB": {"Pt": 0.98}, "chief_couplings": [{"pair": "Pt–Pt", "distance_Å": 5.17, "neighbours": 6, "J_meV": 5.58}, {"pair": "Pt–Pt", "distance_Å": 5.32, "neighbours": 6, "J_meV": 4.09}, {"pair": "Pt–Pt", "distance_Å": 8.82, "neighbours": 2, "J_meV": -0.47}, {"pair": "Pt–Pt", "distance_Å": 8.95, "neighbours": 6, "J_meV": -0.45}, {"pair": "Pt–Pt", "distance_Å": 9.04, "neighbours": 6, "J_meV": -0.3}, {"pair": "Pt–Pt", "distance_Å": 9.04, "neighbours": 6, "J_meV": -0.14}, {"pair": "Pt–Pt", "distance_Å": 10.22, "neighbours": 6, "J_meV": -0.26}, {"pair": "Pt–Pt", "distance_Å": 10.22, "neighbours": 6, "J_meV": -0.09}, {"pair": "Pt–Pt", "distance_Å": 10.34, "neighbours": 6, "J_meV": -0.27}]}, "structure": {"cell": {"a": 5.17, "c": 8.816}, "sites": [["Mg", "2b", 0, 0, 0], ["Pt", "2c", "1/3", "2/3", 0.25], ["Sb", "2d", "2/3", "1/3", 0.25], ["O", "12i", 0.0019, 0.348, 0.131]], "relaxed_in": "r²SCAN", "starting_structure": "a calculated one from the Alexandria database"}, "ground_state": {"method": "r²SCAN", "program": "dft", "energy_above_hull_meV_per_atom": 85, "magnetic_order": "ferromagnetic"}, "notes_on_the_results": {"notes": ["No d or f shell in it has a moment of over 0.25 μB, so the model takes the atoms with the largest moments for its spins. Such moments needn't act as rigid spins, so its temperatures may be far off.", "An oxide or a halide without a gap is often a false metal, whose couplings can be far from the real crystal's.", "In this calculation it is a metal. The moment on O (0.11 μB) counts as induced, and not as a spin. Induced moments are by Hirshfeld's partitioning.", "All of one atom's couplings add up to: Pt +47.9 meV. The model fades them out between 12 and 24 Å, and each sum is of the faded ones, though the chief couplings are given whole.", "In the model this order is stable against every small turn, so no spiral, canting or other order lies lower.", "Moments this small change their size as they turn, which the model leaves out, so the temperatures may be wrong by a factor of two or more.", "The magnons are from linear spin-wave theory without anisotropy. The higher magnons would be broadened by the electrons' spin flips. The model holds these small moments at a fixed size, so its magnons may be far off.", "The response is on a k-mesh of 500 points, with a smearing of 0.1 eV.", "A metal's distant couplings converge slowly. In our test on 142 metals of up to 16 atoms, by the force theorem, a k-mesh 1.5 times as fine, with the couplings faded out by 36 Å, changed the mean-field temperature by a median 1%. It changed those stiffnesses and magnon speeds that we would give as values by a median 3%, and one in ten by over 14%, and it reversed the order's stability against small turns in 9 of the metals.", "The remaining notes are on the crystal's structure and ground state.", "Spin–orbit coupling takes the ground state's density of states at the Fermi level from 0.31 to 0.49 per eV per atom.", "Spin–orbit coupling takes the ground state's largest spin moment from 0.24 to 0.16 μB."]}, "run_times": {"this_property": ["r²SCAN single point (18 atoms, 75 k-points, spin-polarised, light settings): 8 s on 16 vCPUs (AMD EPYC).", "r²SCAN single point with exchange couplings (18 atoms, 500 k-points, spin-polarised): 7.1 min on 16 vCPUs (Intel Xeon).", "UppASD, classical Heisenberg Monte Carlo temperature scan with the model's ground state and spin waves (2 spins and 562 couplings per cell, supercells of some thousands of spins): 4.1 min on 2 vCPUs (AMD EPYC).", "Together these used 2.1 vCPU-hours."]}}